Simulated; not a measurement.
{"film": "amorphous Ga–Zn oxide (Ga:Zn = 2:1)", "defect": "an oxygen vacancy", "method": "Plane-wave PAW DFT in VASP 6.6.1, with the potentials In_d, Ga_d_GW, Zn, O and H, at 450 eV, in a periodic amorphous cell of about 72 metal atoms, made self-consistent at the one k-point (¼, ¼, ¼). Each run begins with a rough one in PBEsol, which in a charged cell gives a BRMIX warning, as it starts from neutral atoms. Every run is a single point at a structure that r²SCAN relaxed in our DFT code, in a cell that a learned potential had quenched. A defect's structure is a minimum from a search about one site. It needn't be the lowest there, nor its charge the stable one. The cell has one defect for about 100 O, and a uniform background cancels any charge. Its O are matched to the perfect film's by the least movement, which also names any vacant site, and a distance from the defect is from the nearest of that site and its H. The O K edge is the absorption of X-rays by one O's 1s electron, in the dipole approximation, as the mean of three polarisations. The cell is made self-consistent, without spin, with a whole 1s electron or half of one taken from that O and from the cell, in the meta-GGA r²SCAN or LAK. With that density held, the empty levels are found at four special k-points. A line's energy is its level, plus the cost in total energy of the whole hole in the same functional, plus one constant for each method, which puts crystalline ZnO's highest peak at 537.6 eV, the median of seven published spectra, which span 1.1 eV. Lines are Gaussians, 1 eV wide at half height, and there are no vibrations or excitations of a second electron. Everything is for 528 to 548 eV. The edge is where the cross-section first reaches 0.25 Mb, the mean energy is weighted by it, and a peak is a maximum that stands out by 3% of the highest. An initial-state shift is the depth of r²SCAN's 1s level with no hole, less the mean in the perfect cell. For that, the levels of the half of the atoms that lie furthest from the defect are aligned with the perfect cell's. The O is the hydroxyl's, or at a vacancy the one within 4 Å whose level the vacancy changes most, up or down. It's compared with the O at the same site of the perfect film. A film's spectrum would be the mean over all its O. In, Ga and Zn count as bonded to O within 2.65, 2.35 and 2.5 Å, and to H within 2.45, 2.2 and 2.25, and H to O within 1.3.", "film's_making": "The film is modelled by 8 cubic, periodic and stoichiometric cells of 168 atoms, with no surface and no hydrogen of their own. A learned potential cooled each from a melt, at 10 K/ps from 1,900 to 700 K, at no pressure. r²SCAN relaxed the cells to zero pressure, though a cube keeps a shear stress of about 1 GPa, and aged them: it put a vacancy (neutral, and +2) or a proton at each O, or a hydride beside each metal atom, relaxed, undid that and relaxed again, and kept any form that was over 0.04 eV lower with no O–O or metal–metal bond. A wider search can still find lower ones. A sputtered or ALD film isn't made so, and its structure may differ.", "known_errors": "At three sites in r²SCAN with a whole hole, a 3×3×3 mesh in place of the four k-points changed the cross-section by 1% on average, and moved the edge and peaks by at most 0.1 eV, though a faint peak can come or go. No larger cell was tried, and no second code has repeated a spectrum.", "lab_check": "Six measured peaks of crystalline β-Ga₂O₃, In₂O₃ and Mg(OH)₂ were compared with our nearest ones. On the scale that we had fixed beforehand, from the highest peaks of ZnO and MgO, r²SCAN's with a whole hole were 1.0 eV off on average, or 30% of the peaks' spacing, which misses our bar of 15%. That matched different peaks of MgO, so after seeing the spectra we set the scale here on ZnO alone. On it the miss is 0.5 eV (15%) with a whole hole in either functional, which is no fresh test. Half a hole does as well on the oxides, but gives no separate first peak in the hydroxide. The heights weren't checked, and we found no measured spectrum of a film like these or of a defect.", "series": "O K edges: oxygen vacancies in amorphous Ga–Zn oxide (Ga:Zn = 2:1)", "cell": {"name": "cell 8, site 160", "atoms_with_no_defect": "Ga48 Zn24 O96", "side_Å": 12.94, "film's_density_g/cm³": 5.08}, "charge": "0", "metals_about_the_vacant_site_in_the_perfect_film": "Ga2Zn", "atoms_within_4_Å_of_the_defect_or_described_below,_by_their_numbers_in_this_cell,_xyz_in_Å": "the vacant site: 0.00 0.00 0.00; Ga 19: -1.39 -0.37 0.02; Zn 60: 0.35 1.51 -0.60; Ga 33: 0.90 -1.48 -0.35; O 165: -0.89 -2.27 -0.18; O 108: 2.48 -0.42 -0.70; O 100: -2.09 -0.01 1.69; O 152: -1.26 2.42 -1.30; O 74: 1.03 2.74 0.85; O 83: 1.06 -1.92 -2.15; O 137: -2.91 -0.30 -1.04; O 91: 0.53 -1.66 2.65; O 151: 2.56 0.54 2.00; Zn 69: -0.96 -0.54 3.15; O 98: 1.80 -2.87 0.57; O 158: 1.72 2.50 -1.65; Ga 46: 1.36 1.98 2.55; Ga 29: 2.56 -0.71 -2.55; Ga 7: 3.64 0.34 0.53; O 136: 0.59 0.68 3.67; O 89: -1.48 0.15 -3.48; Ga 23: -1.95 1.81 -2.85; Zn 70: -2.56 -1.32 -2.68; Ga 0: 2.04 -0.72 3.30; O 92: 1.50 0.39 -3.66", "O": "atom 108", "is": "the most changed O within 4 Å", "neighbours_(and_how_many_O_each_metal_has)": "Ga at 1.85 Å (4 O), Ga at 1.88 Å (5 O), Ga at 1.93 Å (4 O)", "from_the_defect_Å": 2.61, "in_the_perfect_film": "Ga at 1.84 Å (4 O), Ga at 1.86 Å (5 O), Ga at 1.96 Å (5 O)", "moved_from_there_Å": 0.25, "initial-state_shift_in_r²SCAN_eV": 0.19, "of_which_the_change_from_the_perfect_film_eV": 0.28, "absorption_in_the_perfect_film": {"cross-section_in_Mb_at_every_0.5_eV_from_528_eV": {"r²SCAN, whole hole": "0.00 0.00 0.00 0.00 0.00 0.00 0.00 0.01 0.02 0.08 0.20 0.40 0.75 1.15 1.33 1.19 0.93 0.80 0.76 0.71 0.69 0.74 0.76 0.74 0.74 0.74 0.72 0.64 0.55 0.47 0.43 0.47 0.52 0.48 0.40 0.33 0.29 0.27 0.27 0.28 0.29", "r²SCAN, half a hole": "0.00 0.00 0.00 0.00 0.00 0.00 0.00 0.02 0.05 0.10 0.18 0.31 0.52 0.80 1.08 1.20 1.05 0.93 0.87 0.85 0.85 0.84 0.86 0.87 0.84 0.91 1.04 0.96 0.76 0.61 0.58 0.64 0.67 0.60 0.49 0.41 0.36 0.35 0.33 0.33 0.35", "LAK, whole hole": "0.00 0.00 0.00 0.00 0.00 0.00 0.00 0.01 0.03 0.10 0.22 0.42 0.77 1.16 1.31 1.15 0.89 0.76 0.73 0.68 0.65 0.69 0.72 0.70 0.70 0.71 0.70 0.63 0.55 0.48 0.44 0.47 0.50 0.46 0.38 0.32 0.29 0.27 0.27 0.27 0.29"}, "peaks_in_eV_(and_Mb)": {"r²SCAN, whole hole": "535.0 (1.33), 538.9 (0.77), 544.1 (0.52)", "r²SCAN, half a hole": "535.4 (1.20), 541.1 (1.04), 543.9 (0.67)", "LAK, whole hole": "534.9 (1.32), 538.9 (0.72), 544.0 (0.50)"}, "edge_eV": {"r²SCAN, whole hole": 533.15, "r²SCAN, half a hole": 533.3, "LAK, whole hole": 533.1}, "mean_energy_eV": {"r²SCAN, whole hole": 539.06, "r²SCAN, half a hole": 539.59, "LAK, whole hole": 539.04}}, "absorption_with_the_defect": {"cross-section_in_Mb_at_every_0.5_eV_from_528_eV": {"r²SCAN, whole hole": "0.00 0.00 0.00 0.00 0.00 0.00 0.00 0.01 0.07 0.26 0.48 0.61 0.82 1.08 1.04 0.85 0.77 0.78 0.82 0.79 0.69 0.64 0.65 0.68 0.69 0.68 0.69 0.73 0.66 0.50 0.42 0.43 0.45 0.43 0.39 0.32 0.27 0.27 0.29 0.33 0.36", "r²SCAN, half a hole": "0.00 0.00 0.00 0.00 0.00 0.00 0.01 0.05 0.15 0.33 0.43 0.52 0.73 0.89 0.91 0.92 0.87 0.87 0.90 0.90 0.84 0.80 0.78 0.81 0.82 0.77 0.84 0.95 0.85 0.67 0.60 0.60 0.59 0.55 0.47 0.37 0.32 0.33 0.36 0.39 0.41", "LAK, whole hole": "0.00 0.00 0.00 0.00 0.00 0.00 0.00 0.02 0.10 0.29 0.49 0.62 0.84 1.06 0.97 0.81 0.75 0.76 0.80 0.76 0.64 0.60 0.62 0.64 0.65 0.64 0.65 0.72 0.65 0.50 0.43 0.43 0.43 0.42 0.37 0.31 0.27 0.27 0.29 0.33 0.36"}, "peaks_in_eV_(and_Mb)": {"r²SCAN, whole hole": "534.7 (1.11), 537.0 (0.82), 541.5 (0.73)", "r²SCAN, half a hole": "535.4 (0.92), 537.2 (0.91), 539.8 (0.83), 541.5 (0.95)", "LAK, whole hole": "534.6 (1.07), 537.1 (0.80), 541.5 (0.72)"}, "edge_eV": {"r²SCAN, whole hole": 532.48, "r²SCAN, half a hole": 532.29, "LAK, whole hole": 532.42}, "mean_energy_eV": {"r²SCAN, whole hole": 538.99, "r²SCAN, half a hole": 539.37, "LAK, whole hole": 538.96}}, "change_from_the_perfect_film_eV": {"edge": {"r²SCAN, whole hole": -0.68, "r²SCAN, half a hole": -1.01, "LAK, whole hole": -0.68}, "mean energy": {"r²SCAN, whole hole": -0.07, "r²SCAN, half a hole": -0.22, "LAK, whole hole": -0.08}}, "run_times": ["r²SCAN ground state, with core levels and field gradients, in VASP, 2 runs (167 to 168 atoms): 713 to 736 s each on 16 vCPUs (AMD EPYC).", "r²SCAN single point with a core hole, and its absorption at that density, in VASP, 2 runs (167 to 168 atoms): 2,411 to 2,461 s each on 16 vCPUs (AMD EPYC).", "r²SCAN single point with half a core hole, and its absorption at that density, in VASP, 2 runs (167 to 168 atoms): 2,304 to 2,685 s each on 16 vCPUs (AMD EPYC).", "LAK single point with a core hole, and its absorption at that density, in VASP, 2 runs (167 to 168 atoms): 1,988 to 2,399 s each on 16 vCPUs (AMD EPYC).", "LAK ground state, with core levels and field gradients, in VASP, 2 runs (167 to 168 atoms): 482 to 845 s each on 16 vCPUs (AMD EPYC, Intel Xeon)."]}